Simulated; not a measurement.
{"formula": "NdRh2P2", "space_group": "P4/nmm", "property": "plasma frequency and Fermi velocity", "method": {"name": "r²SCAN", "program": "Our DFT code and BoltzTraP2 26.3.1", "known_error": "In our tests on 28 metals, its plasma frequencies missed the measured ones by 13% in the median and were mostly too high, most of all in the magnets Fe and FeSn, at 1.7 and 2.6 times the measured."}, "notes": ["BoltzTraP2 interpolated the bands from 126 irreducible k-points. The sums over the Fermi surface are at 300 K, without spin–orbit coupling. The plasma frequency is Drude's, unscreened. All electrons are taken to have one mean free path λ, which isn't calculated. Correlations that make electrons heavier are left out.", "The remaining notes are on the crystal's structure and ground state.", "Nd is calculated as trivalent, with its 4f electrons held in the core, so their moment and levels are left out. Its PAW file is pslibrary's, regenerated with an added f projector that was set by agreement with VASP."], "caution": "The crystal's structure or ground state is in some doubt; see the notes after the results.", "structure": {"origin_choice": 2, "cell": {"a": 4.158, "c": 9.539}, "sites": [["Nd", "2c", 0.25, 0.25, 0.2582], ["Rh", "2a", 0.75, 0.25, 0], ["Rh", "2c", 0.25, 0.25, 0.6108], ["P", "2b", 0.75, 0.25, 0.5], ["P", "2c", 0.25, 0.25, 0.862]], "relaxed_in": "r²SCAN", "starting_structure": "a calculated one from the Materials Project"}, "values": {"plasma_frequency_eV": 3.43, "rms_fermi_velocity_1e5_m_per_s": 3.97, "resistivity_times_mean_free_path_1e-16_ohm_m2": 18.3, "lowest_plasma_frequency_eV": 2.62, "highest_plasma_frequency_eV": 3.77, "resistivity_times_mean_free_path_along_best_axis_1e-16_ohm_m2": 15.7, "resistivity_times_mean_free_path_along_worst_axis_1e-16_ohm_m2": 27.8}, "ground_state": {"method": "r²SCAN", "program": "our DFT code", "energy_above_hull_meV_per_atom": 8, "magnetic_order_without_4f_moments": "none"}, "notes_on_the_results": {"notes": ["The plasma frequency is 3.77 eV in the ab plane and 2.62 along c, with a root mean square of 3.43. On their own k-mesh, these sums have 0.47 states per eV and atom at the Fermi level.", "The resistivity times λ is 15.7 × 10⁻¹⁶ Ω m² in the ab plane and 27.8 along c, with a harmonic mean of 18.3.", "The remaining notes are on the crystal's structure and ground state.", "Learned potentials relaxed some other structures of this formula and put them higher, and DFT didn't calculate them, so one may still be lower."]}, "run_times": {"this_property": ["Our DFT code, r²SCAN single point with band energies (10 atoms, 256 k-points, bands at 56 k-points): 16 s on 4 vCPUs (AMD EPYC).", "Our DFT code, r²SCAN single point with band energies, 2 runs (10 atoms, 256 k-points): 11 s (bands at 126 k-points) and 13 s (bands at 320 k-points) on 16 vCPUs (AMD EPYC).", "BoltzTraP2, band interpolation and Boltzmann transport, 2 runs (10 atoms, 6 bands): 4 s (56 irreducible k-points) and 5 s (126 irreducible k-points) on 4 vCPUs (AMD EPYC).", "Together these used 8.1 vCPU-minutes."]}}